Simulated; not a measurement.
{"formula": "FeV3(PO4)6", "space_group": "R3", "property": "magnetic ordering temperature, exchange couplings and magnons", "method": {"name": "r²SCAN+U (U = 2.5 eV on Fe and 1 eV on V) fit to collinear orders' energies, with a classical Monte Carlo", "program": "The DFT code and UppASD 6.0.2", "known_error": "On oxides and fluorides with a U it was mostly too low, and came within a quarter of the measured ordering temperature for 7 of 9 in our first test but only 1 of 11 in a second, where it gave 0.1 to 2 times the measured one, and it was far too high for a ferromagnetic iodide."}, "notes": ["These values belong to the calculated collinear order, which may well not be the real one, and another order would have others.", "The couplings are from the energies of collinear orders, with the relaxed crystal held. 6 runs were made, in cells of up to 68 atoms. The k-meshes have 12 to 16 points.", "The Curie–Weiss temperature is much rougher than an ordering temperature, and can have the wrong sign where couplings compete.", "With the same couplings, quantum spins S would have mean-field and Curie–Weiss temperatures (S + 1)/S times as large as these classical ones.", "With a U the couplings and magnons may still be too strong. Classical spins order too low, which can hide that in the temperature.", "The remaining notes are on the crystal's structure and ground state.", "In our tests on oxides, the gap in r²SCAN with a U missed measured ones by 0.5 eV on average, and was about as often too wide as too narrow.", "r²SCAN+U can choose the wrong magnetic order, or give one to a crystal that really has none."], "caution": "Some of these results are doubtful; see the notes after them.", "values": {"curie_temperature_K": null}, "structure": {"cell": {"a": 8.319, "c": 21.495}, "sites": [["Fe", "3a", 0, 0, 0.0007], ["V", "3a", 0, 0, 0.2222], ["V", "3a", 0, 0, 0.4995], ["V", "3a", 0, 0, 0.7186], ["P", "9b", 0.0499, 0.3868, 0.7762], ["P", "9b", 0.0594, 0.6726, 0.2771], ["O", "9b", -0.0186, 0.8115, 0.5503], ["O", "9b", 0.0638, 0.209, 0.7649], ["O", "9b", 0.07, 0.2199, 0.0554], ["O", "9b", 0.0043, 0.8246, 0.2707], ["O", "9b", 0.1419, 0.4927, 0.1194], ["O", "9b", 0.1828, 0.7419, 0.6169], ["O", "9b", 0.1561, 0.4745, 0.8365], ["O", "9b", 0.1937, 0.7334, 0.3327]], "relaxed_in": "r²SCAN+U (U = 2.5 eV on Fe and 1 eV on V)", "starting_structure": "a calculated one from the Materials Project"}, "ground_state": {"method": "r²SCAN+U", "program": "dft", "energy_above_hull_meV_per_atom": 38, "magnetic_order": "ferromagnetic", "kind_of_order_is_decided_in_this_method": false}, "notes_on_the_results": {"notes": ["The fit is too poor for any of the figures below to be given as a value. Such a misfit comes from couplings of more than two spins, from orbitals that are filled differently in different orders, or from longer couplings than could be fitted.", "They are fitted to E = −Σ J e·e over pairs of unit vectors, so a positive J favours parallel spins. There are 2 couplings, out to 8.6 Å, which take in those of longer bonds. Of the couplings, 1 is too small to tell from none, and taken as none. The fit misses the energies by 0.18 meV per spin, where those energies span 0.49 meV per spin. The spins are Fe 5.0 μB, by the orders' net moments.", "The chief couplings in meV, each with the first atom's number of such neighbours: Fe–Fe −0.05 (6 at 8.63 Å).", "All of one atom's couplings add up to: Fe −0.27 meV.", "Cooled in UppASD, the model ends in another collinear order, 0.27 meV per spin below this order. In that state the Fe–Fe pairs at 8.63 Å that are parallel in this order have a mean cosine of −1.00. The gain is under twice what the fit misses its own energies by, so it doesn't show which state is really lower.", "In a classical Monte Carlo (UppASD) the cooled state orders at 0.76 K, against 1.1 K in mean field. That state isn't the collinear order that was calculated. The order's stiffness depends on distant couplings, which stand in for all longer ones, so the Monte Carlo's figure is rough. The Curie–Weiss temperature is −1.1 K for these classical spins.", "The remaining notes are on the crystal's structure and ground state.", "The magnetic order is undecided, since the lowest states are too close to rank with confidence. The spins lie 8.3 Å or more apart and hardly couple, so they would be paramagnetic at all but the lowest temperatures.", "The gap depends on the order: in r²SCAN+U and on the same k-points, another state, with opposed spins and no net moment, has a gap that is 0.06 eV wider."]}, "run_times": {"this_property": ["r²SCAN+U single point, 6 runs (68 atoms, spin-polarised): from 18 s (16 k-points) to 35 s (12 k-points) on 16 vCPUs (AMD EPYC), summing to 2.9 min.", "UppASD, classical Heisenberg Monte Carlo temperature scan with the model's ground state (1 spin and 3 couplings per cell, supercells of some thousands of spins): 37 s on 16 vCPUs (AMD EPYC).", "Together these used 55 vCPU-minutes."]}}